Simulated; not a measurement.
{"film": "amorphous In–Ga–Zn oxide (In:Ga:Zn = 10:1:1)", "defect": "a doubly ionised oxygen vacancy", "series": "Oxygen vacancies in whole cells of amorphous In–Ga–Zn oxides, from film to film", "method": "Plane-wave PAW DFT in our DFT code, at the one k-point (¼, ¼, ¼) and at the film's own fixed lattice. r²SCAN found the structures, with the middle of a smooth cutoff at 330 eV in the searches and then at 540 eV. HSE06, DD-PBE0 and HISS are single points at those structures, at 510 eV. DD-PBE0 has 1/ε∞ = 0.25 of exact exchange, by the film's calculated ε∞, and HISS is a double range-separated hybrid. An even number of electrons was relaxed without spin, and then tested for a lower magnetic state in r²SCAN, but not in the hybrids. \"HSE06, relaxed\" has each structure converged again in HSE06. The search alone was at the k-point (½, ½, ½). A site is named by the metals about its O in the perfect film. A vacancy's site is the O's place that is left over when all O are matched to those by the least movement. The vacancy was relaxed at every O, and again with each near O halfway into it. Further starts came from a learned potential, which relaxed nine hard shakes at every O, and annealed the 16 lowest sites for 16 ps at up to 900 K. The neutral vacancy was relaxed at every O and about the lowest ionised forms, with metals drawn together, but had no anneal of its own, which may raise the level. A neutral form counts only if it keeps its electrons, though one that gives them to the conduction band may lie lower. A minimum or a hop wasn't kept if its atoms that move over 0.5 Å (16 or more, for a neutral form) form a chain across the cell, and so join their own images. A glass can relax for good when it's disturbed. So at low or limiting minima the defect was undone and the film relaxed, and any gain of over 0.05 eV was added back there, and at each minimum that is nearer to that film than to the first. That test can miss a gain, so a low site may still owe some of its depth to one. It can also find a gain that a form hadn't taken, which puts that form too high. A vacancy's O was put back in its own place and in other holes, 24 of them for the lowest sites. A minimum's chain across the cell was counted from the first film. But once the search had ended, up to two refused minima of charge +2 were tested further, if they lay over 0.05 eV under the lowest and had no chain as counted from a film that had relaxed for good. Each was kept if it stayed that low after more tests for a gain, and also after allowing for its change against plain vacancies in a cell four times as large. A gain that those tests found was also added back at any kept minimum that is nearer to its film than to every earlier one. The table's energies are r²SCAN single points at 540 eV on the search's structures. An O's lowest minimum may also be one that the search for hops came upon, and the low sites were searched hardest. The cell's lowest were relaxed again at 540 eV. A linear fit of ours, of the hybrids' energies to interatomic distances, then picked any further minima of charge +2 that a hybrid might put under the lowest, and up to three of those were converged too. One was passed over if it lay in another relaxed film, or if its own or a neighbour's undoing showed a gain in r²SCAN, or by that fit one of over half its depth in a hybrid. No value is the fit's. A formation energy has the Fermi level at the same method's conduction edge, with the atoms at rest, counts O from ½O₂ and H from ½H₂, and has Kumagai and Oba's correction for a charge's images, as the mean over the cell's converged structures at that charge. The level is the Fermi level at which the lowest forms that were found at the two charges tie, wherever they lie in the cell. It's counted from that edge, so one in the gap is negative. Lengths, charges and harmonic wavenumbers are r²SCAN's. In, Ga and Zn count as bonded to O within 2.65, 2.35 and 2.5 Å, and to H within 2.45, 2.2 and 2.25. A bond to O is broken or made if it passes that by 0.15 Å on both sides.", "film's_making": "The film is modelled by 7 cubic, periodic and stoichiometric cells of 177 atoms, with no surface and no hydrogen of their own. A learned potential cooled each from a melt, at 30 K/ps from 1,900 to 700 K, at no pressure. Most compositions were cooled more slowly, but those like this one then tend to crystallise. 1 more of this film's cells was dropped for beginning to crystallise. r²SCAN relaxed the cells to zero pressure, though a cube keeps a shear stress of about 1 GPa, and aged them: it put a vacancy (neutral, and +2) or a proton at each O, or a hydride beside each metal atom, relaxed, undid that and relaxed again, and kept any form that was over 0.04 eV lower with no O–O or metal–metal bond. A wider search can still find lower ones. A sputtered or ALD film isn't made so, and its structure may differ.", "known_errors": "In six cells of different compositions, r²SCAN's search for the ionised vacancy went on with more starts at every O, about 65% more hops and a longer anneal at 1,000 K, which lowered the lowest site in two, by 0.05 and 0.15 eV (2 and 10% of the long-range barrier). None of those cells was of lowered density. A minimum that is nearer to several relaxed films than to the first takes the greatest of their gains, which may be too much. At the search's own sites every method takes r²SCAN's gain, which the lowest has in about a third of the cells. Some of a site's depth in a hybrid may be a gain of the film's that r²SCAN lacks. The remaining tests were of defects at single sites in such films. Forms in five compositions were relaxed again in cells eight times as large, in r²SCAN at the lower cutoff and with no new search. Some bare vacancies then gave their electrons to the band, and fell by 0.4 to 1.5 eV (30% of r²SCAN's gap or more), so the small cell can hold forms that a film wouldn't. They were all three neutral ones whose filled level lay within 0.3 eV of the conduction edge, three of 13 from there to 0.7, and seven of nine at +1 within 0.6, but none of 13 deeper forms. With electrons kept at the defect, 39 levels moved by 0.05 eV (root mean square; 4% of that gap), and 81 formation energies by 0.06, but 20 others, in which more than five atoms move over 0.5 Å, by 0.18 (15%). At the same structures, 16 r²SCAN levels differed in VASP by 0.04 eV, and 40 formation energies by 0.07 (root mean squares; 3 and 5% of the gap). From each method's conduction edge, 29 levels lay on average 0.57 eV higher in r²SCAN than in the RPA with G₀W₀'s edge, and 0.40 higher in HSE06 (19 and 14% of G₀W₀'s gap). DD-PBE0's and HISS's differed from the RPA's by 2 and 5% of it (root mean squares), though their gaps are 17% wider.", "lab_check": "We found no measured thermodynamic level or formation energy of this defect in an amorphous film, so those and their trends with composition are unchecked. In crystalline ZnO, each method makes the vacancy deep, with no stable +1 charge, as is observed. Its filled level's depth there was 32% (1.0 eV) less than its absorption peak's energy in HSE06, which misses our bar of 0.8 eV, and 9 to 11% less in DD-PBE0 and HISS. With no bar set, 53 neutral vacancies' filled levels in amorphous InGaZnO₄ were compared with the mean optical depths of states in two sorts of transistor, which were put down to vacancies only by comparison with DFT. On average HSE06's were 17 and 31% too shallow, DD-PBE0's 36 and 13% too deep, and HISS's within 15%. HSE06's gap of amorphous InGaZnO₄ is 21% under measured ones, and DD-PBE0's and HISS's are 8 to 9% over.", "cell": {"name": "cell 5", "atoms": "In60 Ga6 Zn6 O105", "side_Å": 13.35, "film's_density_g/cm³": 6.57, "defects_per_cm³": "4e+20"}, "table_in_r²SCAN": {"columns": "the O that was taken out and its metals; after a plain relaxation, the O whose place is vacant, the furthest move of an atom in Å and the energy; and the energy of the lowest minimum that was found with the first O's place vacant. Energies are in eV, over the table's lowest.", "rows": ["72 In4 72 1.0 1.87 1.87", "73 In4 73 0.6 0.94 0.41", "74 In3 74 1.0 1.23 1.09", "75 In3Ga 115 2.2 1.30 none", "76 In4 76 0.9 2.33 2.32", "77 In3 77 0.6 1.15 1.15", "78 In2GaZn 78 0.6 1.58 0.95", "79 In3 79 0.8 1.15 1.15", "80 In3 80 1.1 1.09 1.03", "81 In3Zn 81 1.4 0.95 0.58", "82 In4 82 1.1 2.28 2.28", "83 In3 83 0.8 1.18 0.26", "84 In3 84 1.0 1.07 0.92", "85 In3Zn 83 2.2 1.18 2.16", "86 In3Zn 86 1.0 1.62 1.51", "87 InZn3 87 0.6 1.61 1.31", "88 In4 88 0.8 2.12 2.12", "89 In4 89 0.7 0.56 0.52", "90 In2Ga 90 1.1 1.40 1.40", "91 In3 91 0.5 1.93 1.07", "92 In4 108 2.8 0.54 2.78", "93 In3Zn 93 0.9 0.95 0.95", "94 In3 94 1.5 2.11 1.62", "95 In3Ga 169 3.0 0.94 2.70", "96 In2Ga 153 2.6 0.85 none", "97 In2Ga 97 0.9 1.78 1.78", "98 In4 144 2.5 1.11 none", "99 In2Ga 166 2.4 1.81 none", "100 In3Zn 100 0.6 1.85 1.85", "101 In2Ga 169 2.9 0.94 2.78", "102 In3Zn 102 1.0 1.98 1.98", "103 In3 102 2.2 1.98 none", "104 In2Ga 160 2.0 1.80 none", "105 In4 105 0.7 1.97 1.97", "106 In2Zn 106 0.7 1.50 1.35", "107 In4 107 1.2 1.28 1.28", "108 In2Zn 108 1.1 0.54 0.39", "109 In4 109 0.8 2.23 2.23", "110 In4 110 1.0 1.75 1.75", "111 In3Zn 111 0.7 0.97 0.50", "112 In2Zn 112 1.4 0.73 0.42", "113 In4 113 0.8 1.47 1.47", "114 In3 114 0.7 1.26 0.87", "115 In3Ga 115 0.9 1.30 1.30", "116 InGaZn 116 1.4 1.11 1.11", "117 In3 117 1.3 0.46 0.46", "118 In4 118 0.6 1.41 1.31", "119 In4 119 1.4 1.24 1.24", "120 In4 120 0.4 1.51 1.48", "121 In3 117 2.1 0.46 1.40", "122 In4 122 0.6 1.81 1.75", "123 In3 117 3.0 0.46 2.14", "124 In4 124 0.9 1.23 1.07", "125 In4 125 1.1 0.71 0.00", "126 In2Ga 126 0.6 1.90 1.22", "127 In4 127 0.7 1.51 1.51", "128 In4 128 1.3 2.06 2.06", "129 In3Zn 129 0.9 1.76 1.74", "130 In3Ga 130 1.2 1.28 1.28", "131 In3 73 3.0 0.94 none", "132 In3Ga 132 0.9 2.54 2.54", "133 In3Ga 133 0.7 2.30 2.30", "134 In4 134 1.1 1.37 1.37", "135 In2Ga 135 0.5 1.53 0.08", "136 In3Zn 89 2.4 0.56 1.56", "137 In3 164 2.6 0.14 none", "138 In2Ga 138 1.2 1.41 0.94", "139 In3 108 2.1 0.65 2.50", "140 In2GaZn 140 0.9 3.01 3.01", "141 In3 141 1.1 1.36 1.18", "142 In3 142 0.4 1.30 0.77", "143 In3Zn 143 0.5 1.21 1.21", "144 In3Zn 144 0.6 1.12 1.11", "145 In3Zn 145 0.9 2.52 2.52", "146 In4 146 0.7 0.81 0.41", "147 In4 147 0.6 0.79 0.77", "148 In4 148 1.1 1.91 1.91", "149 In4 149 1.4 1.96 1.46", "150 In3 150 0.8 1.46 1.18", "151 In3 151 0.5 0.67 0.67", "152 In3Zn 152 1.2 1.18 1.18", "153 In4 153 0.7 0.85 0.85", "154 In4 112 3.4 0.75 none", "155 In3 155 1.4 0.89 0.89", "156 In4 142 2.5 1.30 2.54", "157 In2Zn2 157 0.8 1.73 1.50", "158 In3 74 2.0 1.23 1.90", "159 In5 159 0.8 2.03 1.94", "160 In3Ga 162 1.9 1.89 0.83", "161 In4 112 2.4 0.73 none", "162 In4 162 0.9 1.57 0.72", "163 In2Ga 163 1.0 1.68 1.65", "164 In3 164 1.3 0.18 0.14", "165 In4 165 1.3 1.65 1.65", "166 In3Ga 166 0.8 1.73 1.22", "167 In3Zn 167 0.9 2.08 1.40", "168 In3Ga 78 2.0 0.99 1.57", "169 In2Ga 169 0.8 0.94 0.94", "170 In3Zn 170 0.7 1.42 1.42", "171 In4 171 0.8 1.35 1.31", "172 In2GaZn 172 0.5 3.22 3.22", "173 In4 173 1.2 2.62 2.62", "174 In3 174 0.4 1.75 1.68", "175 In4 175 0.8 1.28 0.96", "176 In2Ga 176 1.1 1.82 1.82"], "after_a_plain_relaxation": {"mean_eV": 1.41, "standard_deviation_eV": 0.58, "mean_by_metals_eV": {"In2Zn": "0.93 at 3 sites", "In3": "1.09 at 24 sites", "In3Zn": "1.42 at 15 sites", "In4": "1.45 at 35 sites", "In2Ga": "1.49 at 12 sites", "In3Ga": "1.59 at 9 sites", "In2GaZn": "2.60 at 3 sites"}}}, "cell's_gap_eV": {"r²SCAN": 0.99, "HSE06": 2.01, "DD-PBE0": 2.7, "HISS": 2.91, "HSE06, relaxed": 2.12}, "lowest_at_charge_+2": [{"site": "O 125 (In4)", "its_metals_in_the_perfect_film_(and_how_many_O_each_has)": "In at 2.14 Å (6 O), In at 2.17 Å (5 O), In at 2.31 Å (6 O), In at 2.50 Å (6 O)", "film's_change": {"furthest_move": "In by 2.06 Å", "move_over_0.5_Å": "3 In, 7 O and 2 Ga", "bonds_broken": "7 In–O and 1 Ga–O", "bonds_made": "6 In–O"}, "atoms_within_3.5_Å_xyz": "O 0.10 -1.53 0.37; In -0.79 -0.65 1.96; In -1.40 -1.87 -0.99; In 2.13 1.28 1.15; O 2.51 0.84 -0.80; O -2.46 -0.31 -1.72; O 1.02 0.45 2.82; O 0.77 0.51 -2.97; O 0.61 2.79 1.26; O -2.73 -1.30 0.82; O -1.61 1.11 2.61; In -1.23 0.78 -2.99; Ga 1.06 -3.05 0.87; O -0.30 2.87 -1.85", "formation_energy_eV": {"r²SCAN": 1.04, "HSE06": 1.19, "DD-PBE0": 1.8, "HISS": 2.34, "HSE06, relaxed": 1.25}}, {"site": "O 125 (In4)", "its_metals_in_the_perfect_film_(and_how_many_O_each_has)": "In at 2.14 Å (6 O), In at 2.17 Å (5 O), In at 2.31 Å (6 O), In at 2.50 Å (6 O)", "film's_change": {"furthest_move": "In by 2.05 Å", "move_over_0.5_Å": "3 In, 7 O, 2 Ga and 1 Zn", "bonds_broken": "7 In–O, 1 Ga–O and 1 Zn–O", "bonds_made": "6 In–O and 1 Zn–O"}, "atoms_within_3.5_Å_xyz": "O 0.12 -1.49 0.37; In -0.82 -0.63 1.95; In -1.35 -1.83 -1.02; In 2.12 1.29 1.16; O 2.52 0.85 -0.80; O 0.99 0.46 2.82; O -2.45 -0.30 -1.75; O 0.74 0.51 -2.94; O -2.71 -1.28 0.80; O 0.60 2.79 1.26; O -1.68 1.11 2.63; Ga 1.08 -3.02 0.87; In -1.25 0.80 -3.05; O -0.31 2.90 -1.84", "formation_energy_eV": {"r²SCAN": 1.08, "HSE06": 1.25, "DD-PBE0": 1.87, "HISS": 2.47}, "notes": ["Converging it again in HSE06 moved an atom by 0.7 Å, to another structure, so that has no value."]}, {"site": "O 135 (In2Ga)", "its_metals_in_the_perfect_film_(and_how_many_O_each_has)": "Ga at 1.81 Å (5 O), In at 2.10 Å (6 O), In at 2.11 Å (6 O)", "film's_change": {"furthest_move": "In by 1.93 Å", "move_over_0.5_Å": "3 In, 9 O and 2 Ga", "bonds_broken": "9 In–O, 1 Ga–O and 1 Zn–O", "bonds_made": "8 In–O and 1 Ga–O"}, "atoms_within_3.5_Å_xyz": "O 0.59 1.23 -0.79; Ga 1.56 -0.31 -0.29; O 0.58 -1.83 -0.74; In -0.30 1.96 0.87; In -0.96 0.64 -2.02; O 1.81 0.23 1.45; O -2.26 1.26 -0.24; O -2.22 -1.49 1.15; O -1.07 1.09 2.51; In -1.35 -2.74 -0.41; O -1.62 -1.28 -2.36; O 3.04 -0.07 -1.38; In -1.30 -0.91 3.12", "formation_energy_eV": {"r²SCAN": 1.13, "HSE06": 1.21, "DD-PBE0": 1.82, "HISS": 2.28, "HSE06, relaxed": 1.25}}, {"site": "O 164 (In3)", "its_metals_in_the_perfect_film_(and_how_many_O_each_has)": "In at 2.14 Å (5 O), In at 2.22 Å (6 O), In at 2.26 Å (6 O)", "film's_change": {"furthest_move": "In by 1.32 Å", "move_over_0.5_Å": "1 In, 5 O and 1 Zn", "bonds_broken": "3 In–O and 1 Zn–O", "bonds_made": "4 In–O and 1 Zn–O"}, "atoms_within_3.5_Å_xyz": "O 2.02 0.16 -0.71; In 0.21 -0.75 -2.26; In -1.35 2.01 -0.31; O 0.82 1.25 1.96; O -1.11 0.90 -2.08; O -2.50 0.30 0.38; In 1.87 2.03 0.40; O -1.25 -2.23 -1.39; In 2.46 -1.78 0.09; O 0.76 -2.94 0.70; O 0.29 3.30 -0.25; In -0.84 -2.53 2.11; In -3.04 -1.49 -0.46; O 1.54 -2.44 -1.90", "formation_energy_eV": {"r²SCAN": 1.18, "HSE06": 1.08, "DD-PBE0": 1.71, "HISS": 1.95, "HSE06, relaxed": 1.13}}], "lowest_at_charge_0,_from_232_starts": [{"site": "O 117 (In3)", "trapped_electrons": {"of_the_highest_filled_level": "In with 3 O has 26% (and gains 0.74 e), In with 5 O has 9% (and gains 0.26 e)", "closest_of_those_metals": "In–In at 2.91 Å, against 3.38 in the perfect film"}, "film's_change": {"furthest_move": "In by 0.44 Å"}, "atoms_within_3.5_Å_xyz": "In 1.39 -0.74 0.00; In 0.04 1.44 1.37; O -1.81 0.21 1.61; O 0.16 -2.47 0.64; O 0.23 1.10 -2.34; In -1.81 -1.71 0.78; O -2.34 -0.69 -1.01; O -1.40 2.61 0.08; In -2.93 1.17 -0.09; O 1.22 0.50 2.89; In 1.74 2.39 -1.37; O 1.50 2.85 0.64; In -1.49 -0.11 -2.93; O 2.24 -1.86 -1.63", "formation_energy_eV": {"r²SCAN": 2.13, "HSE06": 1.9, "DD-PBE0": 1.92, "HISS": 2.35, "HSE06, relaxed": 1.88}, "notes": ["Here, in r²SCAN, the highest filled level lies over the conduction edge or within 0.3 eV of it, so in a larger cell the band may take its electrons."]}, {"site": "O 79 (In3)", "trapped_electrons": {"of_the_highest_filled_level": "In with 4 O has 19% (and gains 0.56 e), In with 4 O has 15% (and gains 0.46 e)", "closest_of_those_metals": "In–In at 2.79 Å, against 3.07 in the perfect film"}, "film's_change": {"furthest_move": "O by 0.48 Å"}, "atoms_within_3.5_Å_xyz": "In 1.08 -1.39 0.70; In 1.76 1.17 -0.15; O -0.48 -0.76 2.19; In -2.03 0.33 1.45; O 0.10 2.26 -1.18; Ga -1.39 1.66 -2.12; O -2.39 1.91 -0.56; O 0.25 -3.30 0.27; O 2.75 0.69 1.74; O -1.61 0.01 -2.92; O -2.64 -2.05 -0.94", "formation_energy_eV": {"r²SCAN": 2.65, "HSE06": 2.37, "DD-PBE0": 2.39, "HISS": 2.69, "HSE06, relaxed": 2.35}}, {"site": "O 79 (In3)", "trapped_electrons": {"of_the_highest_filled_level": "In with 4 O has 19% (and gains 0.56 e), In with 4 O has 15% (and gains 0.46 e)", "closest_of_those_metals": "In–In at 2.79 Å, against 3.07 in the perfect film"}, "film's_change": {"furthest_move": "O by 0.48 Å"}, "atoms_within_3.5_Å_xyz": "In 1.08 -1.40 0.69; In 1.76 1.17 -0.15; O -0.48 -0.76 2.18; In -2.03 0.33 1.45; O 0.09 2.25 -1.18; Ga -1.39 1.66 -2.12; O -2.39 1.90 -0.56; O 2.75 0.69 1.74; O 0.24 -3.30 0.27; O -1.61 0.01 -2.92; O -2.64 -2.05 -0.94", "formation_energy_eV": {"r²SCAN": 2.65, "HSE06": 2.37, "DD-PBE0": 2.39, "HISS": 2.69, "HSE06, relaxed": 2.35}}], "level_(+2/0)_from_the_conduction_edge_eV": {"r²SCAN": 0.54, "HSE06": 0.41, "DD-PBE0": 0.1, "HISS": 0.2, "HSE06, relaxed": 0.38}, "methods_agree_on_its_sign": true, "notes": ["In the search, the defect was undone at 65 minima of charge +2, and gains of up to 0.53 eV were added back at 10 of all 449.", "Of the minima that the fit picked, 1 was passed over for a likely gain of the film's, which wasn't added back."], "run_times": ["rough r²SCAN relaxations of a search, in our DFT code, 127 runs (176 atoms): 88 to 2,424 s each on 4 vCPUs (AMD EPYC, Intel Xeon).", "relaxations with a learned potential, and not DFT, 2 runs (176 atoms): 52 to 69 s each on one shared H100.", "anneals by molecular dynamics, and relaxations with a learned potential, and not DFT, 2 runs (176 atoms): 338 to 379 s each on one shared H100.", "r²SCAN single points at the search's sites, with the search for lower states, in our DFT code, 7 runs (176 atoms): 17 to 188 s each on one H100.", "r²SCAN relaxation and single point, in our DFT code, 10 runs (176 atoms): 177 to 698 s each on 8 vCPUs (AMD EPYC, Intel Xeon).", "single points in HSE06, DD-PBE0, HISS, with the search for lower states, in our DFT code, 26 runs (176 atoms): 43 to 65 s each on one H100.", "HSE06 relaxation and single point, in our DFT code, 10 runs (176 atoms): 24 to 36 s each on one H100.", "r²SCAN relaxation and single point, in our DFT code (177 atoms): 12 s on one H200.", "single points in HSE06, DD-PBE0, HISS, with the search for lower states, in our DFT code (177 atoms): 42 s on one H200.", "HSE06 relaxation and single point, in our DFT code (177 atoms): 22 s on one H200.", "rough r²SCAN relaxations of a search, in our DFT code (177 atoms): 34 s on 8 vCPUs (AMD EPYC).", "single points in r²SCAN, HSE06, DD-PBE0, HISS, with the search for lower states, in our DFT code (177 atoms): 136 s on one H200.", "single points in HSE06, with the search for lower states, in our DFT code (177 atoms): 42 s on one H200.", "the whole cell's rough r²SCAN force constants, by finite differences, in our DFT code, 23 runs (176 atoms): 149 to 210 s each on one H100.", "r²SCAN saddle search and single point, in our DFT code, 16 runs (176 atoms): 232 to 886 s each on 8 vCPUs (AMD EPYC, Intel Xeon).", "HSE06 saddle search and single point, in our DFT code, 16 runs (176 atoms): 32 to 64 s each on one H100.", "the molecule O₂ in each method, in our DFT code (2 atoms): 82 s on one H200."]}